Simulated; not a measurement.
{"formula": "Zr2TiNiPd3As4", "space_group": "Pm", "property": "plasma frequency and Fermi velocity", "method": {"name": "r²SCAN", "program": "The DFT code and BoltzTraP2 26.3.1", "known_error": "In our tests on 28 metals, its plasma frequencies missed the measured ones by 13% in the median and were mostly too high, most of all in the magnets Fe and FeSn, at 1.7 and 2.6 times the measured."}, "notes": ["BoltzTraP2 interpolated the bands from 2178 irreducible k-points. The sums over the Fermi surface are at 300 K, without spin–orbit coupling. The plasma frequency is Drude's, unscreened. All electrons are taken to have one mean free path λ, which isn't calculated. Correlations that make electrons heavier are left out."], "caution": "Some of these results are doubtful; see the notes after them.", "structure": {"cell": {"a": 6.558, "b": 3.871, "c": 7.474, "beta": 90.55}, "sites": [["Zr", "1a", 0, 0, 0], ["Zr", "1b", 0.4424, 0.5, 0.5153], ["Ti", "1a", 0.5128, 0, 0.1356], ["Ni", "1a", 0.5979, 0, 0.77], ["Pd", "1a", 0.1085, 0, 0.3824], ["Pd", "1b", 0.3441, 0.5, 0.8863], ["Pd", "1b", 0.8111, 0.5, 0.2561], ["As", "1a", 0.2082, 0, 0.7001], ["As", "1a", 0.72, 0, 0.4588], ["As", "1b", 0.233, 0.5, 0.1977], ["As", "1b", 0.7271, 0.5, 0.9179]], "relaxed_in": "r²SCAN", "starting_structure": "a calculated one from the Open Quantum Materials Database"}, "values": {"plasma_frequency_eV": 0.95, "rms_fermi_velocity_1e5_m_per_s": 1.81, "resistivity_times_mean_free_path_1e-16_ohm_m2": 109, "lowest_plasma_frequency_eV": 0.74, "highest_plasma_frequency_eV": 1.06, "resistivity_times_mean_free_path_along_best_axis_1e-16_ohm_m2": 83.1, "resistivity_times_mean_free_path_along_worst_axis_1e-16_ohm_m2": 172}, "ground_state": {"method": "r²SCAN", "program": "dft", "energy_above_hull_meV_per_atom": 35, "magnetic_order": "none"}, "notes_on_the_results": {"notes": ["The plasma frequency is 1.06 eV along b, 1.03 at 7° from [10−1] and 0.74 at 15° from [101], with a root mean square of 0.95. On their own k-mesh, these sums have 0.18 states per eV and atom at the Fermi level.", "The resistivity times λ is 83.1 × 10⁻¹⁶ Ω m² along b, 102 at 2° from [10−1] and 172 at 9° from [101], with a harmonic mean of 109.", "In this method it has few carriers, whose number rests on a slight overlap of the bands, so these figures are only rough."]}, "run_times": {"this_property": ["r²SCAN single point with band energies, 8 runs (11 atoms, 240 k-points): from 18 s (bands at 110 k-points) to 1.9 min (bands at 1,089 k-points) on 16 vCPUs, summing to 8.1 min.", "BoltzTraP2, band interpolation and Boltzmann transport, 4 runs (11 atoms, 4 bands): from 3 s (110 irreducible k-points) to 18 s (2,178 irreducible k-points) on 4 vCPUs (AMD EPYC), summing to 31 s.", "Together these used 2.2 vCPU-hours."]}}